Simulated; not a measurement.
{"formula": "AgSn", "space_group": "P2_1/m", "property": "electric field gradients and quadrupole couplings", "method": {"name": "r²SCAN", "program": "dft", "known_error": "In our tests on 74 crystals, 83 quadrupole couplings of various elements lay typically 10% from the measured ones, and within 25% four times in five, though small ones can be far off."}, "notes": ["The gradients are for atoms at rest. Vzz is the tensor's principal value of largest size.", "Spin–orbit coupling is left out, which can move the gradients at and beside Sn. In our tests it moved some heavy elements' by next to nothing, and Bi's in Bi₂Se₃ by over half.", "The remaining notes are on the crystal's structure and ground state.", "r²SCAN puts grey tin, the reference for Sn, about 0.1 eV per atom too far below white tin, the metal (against the real difference in Mehl et al., arXiv:2010.07168). So a metal's formation energy can be about 0.1 eV too high for each Sn atom, as our fit to measured intermetallics also finds, with a wide scatter. That changes its energy above the hull only where elemental Sn is a competing phase."], "caution": "Some of these results are doubtful; see the notes after them.", "values": {"sites": {"Ag": {"Vzz_1e21_V_per_m2": 1.56, "asymmetry": 0.73, "Vzz_axis": "along b"}, "Sn": {"Vzz_1e21_V_per_m2": -9.24, "asymmetry": 0.05}}}, "structure": {"cell": {"a": 4.752, "b": 3.288, "c": 5.979, "beta": 109.86}, "sites": [["Ag", "2e", 0.1951, 0.25, 0.1887], ["Sn", "2e", 0.2655, 0.25, 0.7069]], "relaxed_in": "r²SCAN", "starting_structure": "a calculated one from the Alexandria database"}, "ground_state": {"method": "r²SCAN", "program": "dft", "energy_above_hull_meV_per_atom": 115, "magnetic_order": "none"}, "notes_on_the_results": {"notes": ["By Löwdin's projections, Ag's d orbitals hold 9.80 electrons, and dxy + dx²−y² − (dxz + dyz)/2 − dz² is −0.02, with z along the axis of Vzz. These counts move charge from anions to cations, so they compare only between sites with like neighbours, and to about 0.03 electron. A positive imbalance makes Vzz more positive, but uneven p orbitals, which aren't counted, often outweigh it.", "At Sn, a coarser mesh of k-points may change the gradient by up to a quarter, or by 0.04 × 10²¹ V/m² where it is small.", "The remaining notes are on the crystal's structure and ground state.", "Another structure of this formula, one built by analogy with a form of AuSn, in space group P6_3/mmc, lies 16 meV per atom below the crystal."]}, "run_times": {"this_property": ["r²SCAN single point with electric field gradients, 2 runs (4 atoms): 28 s (4,420 k-points) and 77 s (11,232 k-points) on 16 vCPUs (Intel Xeon).", "r²SCAN single point (4 atoms, 2,400 k-points): 20 s on 16 vCPUs (Intel Xeon).", "Together these used 33 vCPU-minutes."]}}